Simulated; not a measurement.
{"formula": "Zr2NbRh5", "space_group": "Pbam", "property": "relaxed structure and formation energy", "method": {"name": "r²SCAN", "program": "dft", "known_error": "On alloys and other crystals with few anions or none in our tests, it missed measured formation enthalpies by 0.05 eV per atom and volumes by 1.5% on average. Its competing phases and elements may have used any of our builds. Put on one zero, their energies agreed within 0.13 meV per atom in nine of ten, but about one magnetic run in fifty ended in another state."}, "notes": ["A learned potential took the relaxation's first steps, and DFT finished it. No distortion of lower symmetry was looked for, except any that an order of spins or orbitals brings, so the crystal may be unstable against one.", "The hull is built from a list of measured and predicted phases of these elements, in the same method. Most of those were relaxed by a learned potential and then loosely by DFT, which in a few left the potential's cell as it was.", "In our tests the cohesive energies of 22 transition metals missed by 0.4 eV per atom on average, and a compound carries its elements' errors in proportion.", "The states at the Fermi level are averaged over about 0.1 eV.", "A label such as Rh1 counts that element's sites, in the structure's order.", "The formation energy is relative to ω-Zr (lower in r²SCAN than its usual form), bcc Nb and fcc Rh.", "Our list of phases has no other structure of this formula, so none was compared."], "values": {"formation_energy_eV_per_atom": -0.763, "energy_above_hull_meV_per_atom": 0, "cohesive_energy_eV_per_atom": 6.39, "band_gap_eV": 0.0, "states_at_fermi_level_per_eV_per_atom": 0.43, "unenhanced_sommerfeld_coefficient_mJ_per_K2_per_mol_of_atoms": 1.02, "density_g_per_cm3": 10.19, "volume_Å3_per_atom": 16.09, "magnetic_order": "none", "dimensions_of_bonding": 3, "is_polar": false, "nearest_neighbours_Å": {"Nb–Rh": 2.6, "Zr–Rh": 2.71}, "neighbours": {"Zr": "10 Rh at 2.71 to 2.94 Å and 2 Nb at 3.26 Å", "Nb": "8 Rh (4 at 2.60, 2 at 2.65 and 2 at 2.78 Å) and 4 Zr at 3.26 Å", "Rh1": "2 Nb at 2.78 Å, 4 Zr at 2.80 Å and 6 Rh (2 at 2.88 and 4 at 2.99 Å) [cuboctahedron]", "Rh2": "2 Nb at 2.60 Å, 4 Zr at 2.71 to 2.94 Å and 7 Rh (2 at 2.99, 2 at 3.00 and 3 at 3.01 Å)", "Rh3": "1 Nb at 2.65 Å, 4 Zr (2 at 2.72 and 2 at 2.84 Å) and 7 Rh at 2.80 to 3.01 Å"}, "shortest_distances_of_other_pairs_Å": {"Zr–Zr": 3.58}, "lowest_mixture_of_other_formulas": [{"formula": "Zr3Rh5", "space_group": "Cmcm", "share_of_atoms": 0.667, "formation_energy_eV_per_atom": -0.865, "structure_is_from": "the Materials Project"}, {"formula": "NbRh3", "space_group": "P6_3/mmc", "share_of_atoms": 0.233, "formation_energy_eV_per_atom": -0.582, "structure_is_from": "the Materials Project"}, {"formula": "Nb2Rh", "space_group": "P4_2/mnm", "share_of_atoms": 0.1, "formation_energy_eV_per_atom": -0.365, "structure_is_from": "Alexandria"}], "energy_above_that_mixture_meV_per_atom": -14}, "structure": {"cell": {"a": 5.569, "b": 10.864, "c": 4.254}, "sites": [["Zr", "4g", 0.1597, 0.3537, 0], ["Nb", "2b", 0, 0, 0.5], ["Rh", "2d", 0, 0.5, 0.5], ["Rh", "4g", 0.1801, 0.1031, 0], ["Rh", "4h", 0.0935, 0.7611, 0.5]], "relaxed_in": "r²SCAN", "before_relaxation": {"source": "a guess, made by putting other elements into another crystal's structure, and relaxing or resizing it with learned potentials", "space_group": "Pbam", "cell": {"a": 5.613, "b": 10.872, "c": 4.233}, "sites": [["Zr", "4g", 0.1573, 0.3543, 0], ["Nb", "2b", 0, 0, 0.5], ["Rh", "2d", 0, 0.5, 0.5], ["Rh", "4g", 0.1804, 0.1032, 0], ["Rh", "4h", 0.094, 0.7619, 0.5]]}}, "notes_on_the_results": {"notes": ["The relaxed crystal is itself among the listed phases, one built by analogy with a form of Zr₂Rh₅Sn.", "No lower state came from starting with parallel or opposed spins."]}, "run_times": {"relaxation_and_ground_state": ["The learned potential PET-MAD, first guess at the structure, which DFT may not use (16 atoms): 15 s on 4 vCPUs (AMD EPYC).", "r²SCAN single point, 3 runs (16 atoms): from 17 s (140 k-points, light settings) to 25 s (144 k-points, light settings) on 4 vCPUs (AMD EPYC), summing to 63 s.", "r²SCAN single point, 10 runs: from 8 s (16 atoms, 140 k-points, spin-polarised, light settings) to 23 s (32 atoms, 72 k-points, spin-polarised, light settings) on 16 vCPUs (AMD EPYC), summing to 2.4 min.", "r²SCAN relaxation, 2 runs (16 atoms): 14 s (168 k-points, 6 steps) and 34 s (378 k-points, 5 steps) on 16 vCPUs (AMD EPYC).", "r²SCAN single point with band energies (16 atoms, 180 k-points, bands at 170 k-points): 15 s on 16 vCPUs (AMD EPYC).", "Together these used 61 vCPU-minutes."]}}